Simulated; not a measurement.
{"formula": "Ta2GaC", "space_group": "P6_3/mmc", "property": "surface energy and work function", "of": {"face": "(1 0 -1 1)", "terminations": ["C, with Ga at 0.22 Å beneath it as cut", "Ga, with Ta at 0.46 Å beneath it as cut"]}, "method": {"name": "r²SCAN on a slab", "program": "dft", "known_error": "In our r²SCAN tests, work functions were 0.2 eV too low on average and up to 0.7 (37 faces of 16 crystals), and five elements' mean surface energies within 21% of measurement; compounds' are untested."}, "notes": ["The surface stress is rough: in our test on one face of a metal, it went from 0.8 to 1.9 N/m with the mesh and the thickness.", "The cut breaks 25.6 Ta–Ta (3.05 to 3.11 Å), 11.6 Ta–C (2.18 Å), 9.3 Ga–Ga (3.11 Å) and 9.3 Ta–Ga (2.81 Å) bonds per nm², for the two new faces together.", "The slab's two sides differ, so its energy and stress are their means, and any pair of numbers is in the order of the terminations.", "The slab is bare and stoichiometric. A learned potential (PET-OMat) chose its cut and starting positions, from which r²SCAN relaxed it, with its middle held. A reconstruction may have been missed, and no other thickness was tried.", "The values leave out spin–orbit coupling."], "values": {"mean_surface_energy_J_per_m2": 2.37, "work_function_eV": [4.49, 4.13], "mean_tensile_surface_stress_averaged_over_directions_N_per_m": 1.6, "outer_atoms_move_out_from_slab_middle_A": [{"C": -0.17}, {"Ga": -0.1}]}, "structure": {"cell": {"a": 3.105, "c": 13.572}, "sites": [["Ta", "4f", "1/3", "2/3", 0.5909], ["Ga", "2c", "1/3", "2/3", 0.25], ["C", "2a", 0, 0, 0]], "relaxed_in": "r²SCAN", "starting_structure": "a calculated one from the Materials Project", "slab": {"atoms": 32, "thickness_A": 10.6, "surface_cell": {"a": 3.1, "b": 13.92, "gamma": 83.6}}}, "ground_state": {"method": "r²SCAN", "program": "dft", "energy_above_hull_meV_per_atom": 0, "magnetic_order": "none"}, "notes_on_the_results": {"notes": ["Another cut of this face gives 2.3 J/m²."]}, "run_times": {"this_property": ["The learned potential PET-OMat, screening and relaxations of candidate slabs, 3 runs (at most 112 atoms): from 46 s (1 face) to 3.0 min (13 faces) on 16 vCPUs (Intel Xeon), summing to 4.6 min.", "r²SCAN relaxation in a fixed cell (8 atoms, 144 k-points, cell with vacuum, 4 steps): 21 s on 4 vCPUs (AMD EPYC).", "r²SCAN relaxation in a fixed cell, 4 runs (cell with vacuum): from 3.7 min (32 atoms, 36 k-points, 5 steps) to 11 min (64 atoms, 18 k-points, 5 steps) on 16 vCPUs, summing to 27 min.", "r²SCAN single point, 4 runs (8 atoms): from 12 s (1,620 k-points) to 1.7 min (1,800 k-points) on 4 vCPUs (Intel Xeon), summing to 3.5 min.", "r²SCAN single point, 6 runs: from 34 s (16 atoms, 900 k-points) to 2.6 min (64 atoms, 36 k-points, cell with vacuum) on 16 vCPUs, summing to 8.9 min.", "Together these used 11 vCPU-hours.", "These runs were for 5 cuts of its faces together."]}}